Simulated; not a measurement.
{"formula": "La3Se4", "space_group": "I-43d", "property": "surface energy and work function", "of": {"face": "(1 1 0)", "terminations": ["La, with Se at 0.64 Å beneath it as cut", "Se, with La at 0.16 Å beneath it as cut"]}, "method": {"name": "r²SCAN+rVV10 on a slab", "program": "dft", "known_error": "In our r²SCAN tests, work functions were 0.2 eV too low on average and up to 0.7 (37 faces of 16 crystals), and five elements' mean surface energies within 21% of measurement; compounds' are untested."}, "notes": ["The surface stress is rough: in our test on one face of a metal, it went from 0.8 to 1.9 N/m with the mesh and the thickness.", "The cut breaks 20.7 La–Se (3.06 to 3.22 Å) bonds per nm², for the two new faces together.", "The slab's two sides differ, so its energy and stress are their means, and any pair of numbers is in the order of the terminations.", "The slab is bare and stoichiometric. A learned potential (PET-OMat) chose its cut and starting positions, from which r²SCAN+rVV10 relaxed it, with its middle held. A reconstruction may have been missed, and no other thickness was tried."], "values": {"mean_surface_energy_J_per_m2": 0.91, "work_function_eV": [2.3, 3.08], "mean_tensile_surface_stress_averaged_over_directions_N_per_m": 0.2, "outer_atoms_move_out_from_slab_middle_A": [{"La": -0.41}, {"Se": -0.07}]}, "structure": {"cell": {"a": 9.057}, "sites": [["La", "12a", 0.375, 0, 0.25], ["Se", "16c", 0.0752, 0.0752, 0.0752]], "relaxed_in": "r²SCAN+rVV10", "starting_structure": "a measured one from the Crystallography Open Database", "slab": {"atoms": 28, "thickness_A": 12.8, "surface_cell": {"a": 7.84, "b": 7.84, "gamma": 109.5}}}, "ground_state": {"method": "r²SCAN+rVV10", "program": "dft", "energy_above_hull_meV_per_atom": 6, "magnetic_order": "none"}, "notes_on_the_results": {"notes": ["Another cut of this face gives 0.92 J/m², as the mean of its two sides.", "Another cut of this face gives 0.96 J/m²."]}, "run_times": {"this_property": ["The learned potential PET-OMat, first guess at the structure, which DFT may not use (14 atoms): 7 s on 4 vCPUs (Intel Xeon).", "The learned potential PET-OMat, screening and relaxations of candidate slabs, 3 runs (at most 112 atoms): from 54 s (1 face) to 3.4 min (9 faces) on 16 vCPUs (AMD EPYC), summing to 5.8 min.", "r²SCAN+rVV10 relaxation in a fixed cell, 8 runs (cell with vacuum): from 67 s (28 atoms, 25 k-points, 5 steps) to 3.4 min (56 atoms, 15 k-points, 6 steps) on 16 vCPUs (AMD EPYC), summing to 16 min.", "r²SCAN+rVV10 single point, 12 runs: from 57 s (14 atoms, 540 k-points) to 4.1 min (56 atoms, 28 k-points, cell with vacuum) on 16 vCPUs, summing to 24 min.", "Together these used 12 vCPU-hours.", "These runs were for 8 cuts of its faces together."]}}